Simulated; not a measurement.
{"formula": "YScNi2Al", "space_group": "Imm2", "property": "surface energy and work function", "of": {"face": "(0 1 1)", "terminations": ["Sc, with Ni at 0.13 Å beneath it as cut", "Y, with Ni at 0.13 Å beneath it as cut"]}, "method": {"name": "r²SCAN on a slab", "program": "dft", "known_error": "In our r²SCAN tests, work functions were 0.2 eV too low on average and up to 0.7 (37 faces of 16 crystals), and five elements' mean surface energies within 21% of measurement; compounds' are untested."}, "notes": ["The slab has no spin, so any moment that Ni would take up at the face is left out.", "The surface stress is rough: in our test on one face of a metal, it went from 0.8 to 1.9 N/m with the mesh and the thickness.", "The cut breaks 15.2 Y–Sc (3.26 to 3.42 Å), 10.1 Sc–Ni (2.90 Å), 10.1 Y–Ni (2.90 Å), 5.1 Ni–Ni (2.44 Å), 5.1 Sc–Al (3.09 Å) and 5.1 Y–Al (3.09 Å) bonds per nm², for the two new faces together.", "The slab's two sides differ, so its energy and stress are their means, and any pair of numbers is in the order of the terminations.", "The slab is bare and stoichiometric. A learned potential (PET-OMat) chose its cut and starting positions, from which r²SCAN relaxed it, with its middle held. A reconstruction may have been missed, and no other thickness was tried."], "structure": {"cell": {"a": 4.122, "b": 5.252, "c": 8.025}, "sites": [["Y", "2a", 0, 0, 0], ["Sc", "2a", 0, 0, 0.4063], ["Ni", "4d", 0, 0.2676, 0.703], ["Al", "2b", 0, 0.5, 0.2022]], "relaxed_in": "r²SCAN", "starting_structure": "a calculated one from the Open Quantum Materials Database", "slab": {"atoms": 20, "thickness_A": 17.6, "surface_cell": {"a": 4.12, "b": 5.22, "gamma": 66.7}}}, "values": {"mean_surface_energy_J_per_m2": 1.45, "work_function_eV": [3.4, 2.85], "mean_tensile_surface_stress_averaged_over_directions_N_per_m": 1.6, "outer_atoms_move_out_from_slab_middle_A": [{"Sc": -0.07}, {"Y": 0.1}]}, "ground_state": {"method": "r²SCAN", "program": "dft", "energy_above_hull_meV_per_atom": 20, "magnetic_order": "none"}, "run_times": {"this_property": ["The learned potential PET-OMat, first guess at the structure, which DFT may not use (5 atoms): 9 s on 4 vCPUs (AMD EPYC).", "The learned potential PET-OMat, screening and relaxations of candidate slabs, 3 runs (at most 112 atoms): from 34 s (1 face) to 3.9 min (12 faces) on 16 vCPUs, summing to 5.1 min.", "r²SCAN relaxation in a fixed cell, 5 runs (cell with vacuum): from 47 s (20 atoms, 63 k-points, 5 steps) to 2.5 min (40 atoms, 36 k-points, 5 steps) on 16 vCPUs (Intel Xeon), summing to 6.8 min.", "r²SCAN single point, 8 runs: from 44 s (10 atoms, 1,428 k-points) to 2.8 min (40 atoms, 66 k-points, cell with vacuum) on 16 vCPUs, summing to 11 min.", "r²SCAN single point, 2 runs (5 atoms): 56 s (2,178 k-points) and 2.2 min (2,618 k-points) on 4 vCPUs (Intel Xeon).", "Together these used 6.2 vCPU-hours.", "These runs were for 5 cuts of its faces together."]}}